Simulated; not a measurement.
{"formula": "SrTa2O6", "space_group": "C2/m", "property": "Seebeck coefficient against doping and temperature", "of": {"carriers": "electrons"}, "method": {"name": "Boltzmann equation at a constant relaxation time, on r²SCAN's bands with spin–orbit coupling", "program": "The DFT code and BoltzTraP2 26.3.1", "known_error": "In our only tests with gaps over 1 eV in r²SCAN, on three oxides and TiCoSb, whose gaps reach 2.2 eV, it fell short of all 14 measured coefficients, typically by a third."}, "notes": ["BoltzTraP2 interpolated the bands from 418 k-points that symmetry leaves distinct, and misses further points near the edges by about 1 meV.", "Each mass is that of one parabolic band with as many electrons and the same conductivity or Seebeck coefficient.", "The values without an axis are for grains of all orientations side by side. In so low a symmetry the axes are the conductivity's principal ones, which are found anew at each doping and temperature.", "While one sign of carrier conducts, the coefficient depends on how the relaxation time changes with energy, and not on its length. The second set of values has scattering in proportion to the density of states, which in doped crystals missed measurements by more, nearly always falling short, and sometimes had the wrong sign.", "Doping only moves the Fermi level in the static crystal's bands, which is crude at 10²¹ per cm³. Phonon drag and polarons are left out, and whether the crystal can be so doped or so heated isn't calculated.", "The remaining notes are on the crystal's structure and ground state.", "In a wide-gap oxide of Ti, V, Nb, Ta, Mo or W, the gap in r²SCAN is typically 0 to 15% below the measured edge of absorption, by our tests."], "values": {"net_doping_per_cm3": [1e+18, 1e+19, 1e+20, 1e+21], "seebeck_coefficient_microvolt_per_K": {"300 K": [-570, -373, -188, -92], "600 K": [-694, -497, -305, -149], "900 K": [-758, -560, -364, -180]}, "seebeck_coefficient_with_scattering_by_density_of_states_microvolt_per_K": {"300 K": [-509, -313, -131, -6], "600 K": [-603, -405, -212, -53], "900 K": [-667, -469, -273, -95]}, "seebeck_coefficient_by_axis_microvolt_per_K": {"best conducting": {"300 K": [-574, -377, -193, -101], "600 K": [-706, -508, -316, -158], "900 K": [-767, -569, -372, -186]}, "second": {"300 K": [-562, -364, -178, -67], "600 K": [-666, -468, -275, -119], "900 K": [-729, -531, -335, -154]}, "third": {"300 K": [-562, -365, -177, -37], "600 K": [-656, -458, -263, -97], "900 K": [-721, -523, -327, -152]}}, "conductivity_over_relaxation_time_1e18_per_ohm_m_s": {"300 K": [0.022, 0.22, 2.1, 17], "600 K": [0.018, 0.18, 1.8, 16], "900 K": [0.015, 0.15, 1.4, 13]}, "conductivity_over_relaxation_time_by_axis_1e18_per_ohm_m_s": {"best conducting": {"300 K": [0.045, 0.45, 4.4, 40], "600 K": [0.041, 0.4, 4.0, 37], "900 K": [0.034, 0.34, 3.3, 30]}, "second": {"300 K": [0.015, 0.15, 1.5, 9.6], "600 K": [0.011, 0.11, 1.1, 7.8], "900 K": [0.0077, 0.077, 0.75, 6.0]}, "third": {"300 K": [0.0046, 0.046, 0.44, 2.4], "600 K": [0.0033, 0.033, 0.31, 1.9], "900 K": [0.0021, 0.021, 0.21, 1.5]}}, "fermi_level_above_the_conduction_band_bottom_eV": {"300 K": [-0.11, -0.04, 0.03, 0.16], "600 K": [-0.28, -0.16, -0.03, 0.12], "900 K": [-0.49, -0.31, -0.13, 0.08]}, "conductivity_mass_in_electron_masses": {"300 K": [1.3, 1.3, 1.3, 1.6], "600 K": [1.5, 1.5, 1.6, 1.8], "900 K": [1.9, 1.9, 2.0, 2.2]}, "seebeck_mass_in_electron_masses": {"300 K": [1.8, 1.8, 1.9, 3.3], "600 K": [2.4, 2.4, 2.5, 3.0], "900 K": [2.6, 2.6, 2.6, 2.7]}, "highest_power_factor_over_relaxation_time_1e10_W_per_m_K2_s": {"300 K": 15, "600 K": 34, "900 K": 41}, "doping_at_that_power_factor_per_cm3": {"300 K": 1e+21, "600 K": 1e+21, "900 K": 1e+21}, "seebeck_coefficient_at_that_power_factor_microvolt_per_K": {"300 K": -92, "600 K": -149, "900 K": -180}, "with_a_coefficient_of_at_least_100_microvolt_per_K": {"highest_power_factor_over_relaxation_time_1e10_W_per_m_K2_s": {"300 K": 10}, "doping_at_that_power_factor_per_cm3": {"300 K": 5e+20}, "seebeck_coefficient_at_that_power_factor_microvolt_per_K": {"300 K": -100}}, "gap_of_these_bands_eV": 4.69}, "structure": {"cell": {"a": 9.982, "b": 3.864, "c": 7.558, "beta": 114.86}, "sites": [["Sr", "2a", 0, 0, 0], ["Ta", "4i", 0.1762, 0, 0.6171], ["O", "4i", 0.0129, 0, 0.6752], ["O", "4i", 0.3005, 0, 0.4363], ["O", "4i", 0.3258, 0, 0.8604]], "relaxed_in": "r²SCAN", "starting_structure": "a calculated one from the Alexandria database"}, "ground_state": {"method": "r²SCAN", "program": "dft", "energy_above_hull_meV_per_atom": 54, "magnetic_order": "none"}, "notes_on_the_results": {"notes": ["The bands have a gap of 4.69 eV, against a gap of 4.70 eV without spin–orbit coupling.", "Within 0.3 eV of their bottom, the conduction bands have minima at the zone-boundary point k = (1, 0, 0) (one valley) and at a point near k = (1, 0.3, −0.5) (2 valleys, 0.18 eV higher). Here k is in the reciprocal axes of the conventional cell. Valleys with a barrier of under 15 meV between them count as one.", "The highest power factor is sought among the dopings of 10¹⁷ to 10²¹ per cm³ that give the coefficient the carriers' own sign, and leave the Fermi level within 0.5 eV of the gap. At 300, 600 and 900 K it is still rising at one of those limits. At 300 K its coefficient is under 100 μV/K in size, so the carriers' own conduction of heat would leave a poor thermoelectric.", "The remaining notes are on the crystal's structure and ground state.", "The crystal lies 54 meV per atom above another structure of this formula, a measured one (COD 1534928) in space group Pnma."]}, "run_times": {"this_property": ["r²SCAN+SOC single point with band energies, 3 runs (9 atoms, 72 k-points): from 13 s (bands at 77 k-points) to 26 s (bands at 292 k-points) on 16 vCPUs (AMD EPYC), summing to 55 s.", "BoltzTraP2, band interpolation and Boltzmann transport (9 atoms, 10 bands, 418 irreducible k-points): 10 s on 4 vCPUs (Intel Xeon).", "BoltzTraP2, band interpolation and search for valleys (9 atoms, 10 bands, 418 irreducible k-points): 6 s on 4 vCPUs (Intel Xeon).", "Together these used 16 vCPU-minutes."]}}